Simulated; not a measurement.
{"formula": "MnVTe4", "space_group": "P2/m", "property": "magnetocrystalline anisotropy and orbital moments", "method": {"name": "r²SCAN with spin–orbit coupling, in the projected form, by second variation, summed by tetrahedra, without the spins' canting", "program": "dft", "known_error": "On 20 ferromagnetic metals in our tests, given their measured structures and orders, it had the measured easy direction for 16 and the anisotropy constant within a factor of two for 10, but another order can reverse its sign. r²SCAN has no unique form for spins that can tilt. On 60 random magnets with small cells, in the DFT code but with smearing, older PAW data and coarser k-meshes, the spin–orbit part in its multicollinear form, which we trust less, differed from the projected form's by a median of 21%, and had the other sign for 6."}, "notes": ["The anisotropy field is 2K/M, the magnetic hardness is √(K/μ₀M²), and the bound on the energy product is for a coercivity as large as that field.", "The anisotropy is for 0 K, and includes the dipolar energy. We haven't tested the orbital moments against measurements.", "An element's sites are numbered as they come in the structure.", "The remaining notes are on the crystal's structure and ground state.", "r²SCAN+rVV10 can give a metal moments that are too large, or that the real one lacks, and can choose the wrong order."], "values": {"anisotropy_constant_MJ_per_m3": 1.4, "anisotropy_energy_meV_per_magnetic_atom": 0.7, "easy_axis": "[1 0 −0.71]", "hard_axis": "[0.88 0 1]", "direction_is_clear_of_the_k_point_error": true, "anisotropy_field_T": 11, "magnetic_hardness_parameter": 4.0, "bound_on_the_energy_product_kJ_per_m3": 22, "spin_magnetisation_T": 0.33, "orbital_moments_μB": {"spins along [1 0 −0.71]": {"Mn": 0.06, "V": -0.044, "Te1": 0.012, "Te2": 0.026}, "spins along b": {"Mn": 0.065, "V": -0.029, "Te1": 0.026, "Te2": 0.019}}}, "structure": {"cell": {"a": 6.665, "b": 3.697, "c": 6.858, "beta": 108.27}, "sites": [["Mn", "1a", 0, 0, 0], ["V", "1e", 0.5, 0.5, 0], ["Te", "2m", 0.2489, 0, 0.7514], ["Te", "2n", 0.2466, 0.5, 0.2458]], "relaxed_in": "r²SCAN+rVV10", "starting_structure": "a calculated one from the Alexandria database"}, "ground_state": {"method": "r²SCAN+rVV10", "program": "dft", "energy_above_hull_meV_per_atom": 49, "magnetic_order": "ferromagnetic"}, "notes_on_the_results": {"notes": ["Spin–orbit coupling is added to the collinear state by second variation. In r²SCAN the spin moments within atomic spheres are Mn 3.56, V 1.74, Te1 −0.18, Te2 −0.16 μB. The magnetic atoms are taken to be those of Mn and V.", "The easiest direction is [1 0 −0.71]. Spins along b cost 0.70 meV per magnetic atom more, and along [0.88 0 1], the hardest, 1.13. The barrier between the first two is K = 1.40 MJ/m³, to within about 0.09 from the k-points and how they are summed.", "In meV per magnetic atom, the energy along b less that along [1 0 −0.71] is made of +0.71 from spin–orbit coupling in second variation with smearing, +0.00 from removing the smearing and −0.01 from the dipolar fields between the atoms (without a sample's shape). Half the change in each element's spin–orbit energy is Mn +0.00, V +0.05, Te +0.53. That splits what two elements cause together equally between them, and would add up to the first part if second order were exact.", "Orbital moments are means over a site's atoms, projected on orthogonalised (Löwdin) atomic orbitals, in second variation, and positive where parallel to the atom's spin.", "The dipolar part is summed over the spin density of the run without spin–orbit coupling. It leaves out each atom's field on itself, taking an atom to be all the points that lie nearest to it.", "In its projected form, r²SCAN sees the spin density only along the direction that is being tested, so a tilt of the spins away from that direction has no exchange field. Symmetry lets the spins cant when they lie along some of these directions. The projected form leaves out the energy of that canting, which can exceed the whole anisotropy, and reverse its sign.", "The finest k-mesh has 6,804 points. The directions' energies are summed on it by tetrahedra, which have no smearing but converge more slowly with the k-mesh. The density, the spin and orbital moments and the elements' shares have a Gaussian smearing of 0.1 eV. The PAW data and the cutoff, of 528 eV, are the defaults of the DFT code."]}, "run_times": {"this_property": ["r²SCAN single point (6 atoms, 252 k-points, spin-polarised): 20 s on 4 vCPUs (Intel Xeon).", "NumPy and SciPy, dipolar sum over the spin density: 3 s on 4 vCPUs (Intel Xeon).", "r²SCAN single point with force-theorem magnetic anisotropy, continued from the converged state, 2 runs (6 atoms, 252 k-points, spin-polarised): 3.6 min (2,016-point k-mesh for the non-self-consistent bands) and 10 min (6,804-point k-mesh for the non-self-consistent bands) on 4 vCPUs (Intel Xeon).", "Together these used 57 vCPU-minutes."]}}